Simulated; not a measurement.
{"formula": "Zn3Ga", "space_group": "Pm-3m", "property": "plasma frequency and Fermi velocity", "method": {"name": "r²SCAN", "program": "The DFT code and BoltzTraP2 26.3.1", "known_error": "In our tests on 28 metals, its plasma frequencies missed the measured ones by 13% in the median and were mostly too high, most of all in the magnets Fe and FeSn, at 1.7 and 2.6 times the measured."}, "notes": ["BoltzTraP2 interpolated the bands from 770 irreducible k-points. The sums over the Fermi surface are at 300 K, without spin–orbit coupling. The plasma frequency is Drude's, unscreened. All electrons are taken to have one mean free path λ, which isn't calculated. Correlations that make electrons heavier are left out."], "values": {"plasma_frequency_eV": 11.48, "rms_fermi_velocity_1e5_m_per_s": 16.5, "resistivity_times_mean_free_path_1e-16_ohm_m2": 6.28}, "structure": {"cell": {"a": 3.921}, "sites": [["Zn", "3c", 0, 0.5, 0.5], ["Ga", "1a", 0, 0, 0]], "relaxed_in": "r²SCAN", "starting_structure": "a calculated one, made by putting other elements into a structure from the Materials Project or the Crystallography Open Database and relaxing it with the learned potential PET-OMat"}, "ground_state": {"method": "r²SCAN", "program": "dft", "energy_above_hull_meV_per_atom": 66, "magnetic_order": "none"}, "notes_on_the_results": {"notes": ["On their own k-mesh, these sums have 0.28 states per eV and atom at the Fermi level."]}, "run_times": {"this_property": ["r²SCAN single point with band energies, 7 runs (4 atoms, 686 k-points): from 5 s (bands at 330 k-points) to 24 s (bands at 770 k-points) on 4 vCPUs, summing to 73 s.", "BoltzTraP2, band interpolation and Boltzmann transport, 4 runs (4 atoms, 6 bands): from 8 s (60 irreducible k-points) to 16 s (770 irreducible k-points) on 4 vCPUs (AMD EPYC), summing to 43 s.", "Together these used 7.7 vCPU-minutes."]}}